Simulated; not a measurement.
{"formula": "FeSi4As4", "space_group": "P1", "property": "point defect", "of": {"defect": "S on As's site", "site": ["As", "1a", 0.1617, 0.0223, 0.3142]}, "method": {"name": "DD-RSH-CAM supercell at one k-point, with the atoms held where r²SCAN left them after a search in PBEsol, and corrected for its size", "program": "VASP 6.6.1, with our DFT code for the band gap and the permittivities, and pydefect 0.10.1 for the correction", "known_error": "Seventeen donors' levels were 0.19 eV from measured ones on average, but the six deeper than 0.1 eV were 0.4 off and the worst 1.7."}, "notes": ["VASP then ran DD-RSH-CAM on three of the defect's structures and on the perfect cell, with the atoms held. Those are the states that were stable in r²SCAN or might become so, and the hybrid hasn't tested any other charge. The valence-band top is the perfect cell's highest level, moved by r²SCAN's step from its k-point to the true top, and the gap of 1.3 eV is DD-RSH-CAM's by our DFT code. DD-RSH-CAM's share of exact exchange falls from 100% at short range to 6% at long range, which is the inverse of the crystal's electronic permittivity, and is half way between at 0.4 Å. Where a band edge is made of d levels whose shell isn't full, DD-RSH-CAM's gap can be far too wide: by 1 to 3 eV in the monoxides from MnO to NiO (Liu et al., 2020, J. Phys.: Condens. Matter 32, 015502). In our tests it is 0.7 eV too wide in TiO₂, whose shell is empty, and in LiCoO₂, whose cobalt has no moment, it is 6.5 eV where HSE06 gives 4.2.", "This method can miss carriers that trap themselves on low-spin Co in its oxides, so it may miss one on Fe here, and a shallow level may in truth be deep.", "Only the nearest neighbours are listed, so longer bonds may be left out.", "A shallow level's depth isn't the hybrid's own, since the model takes its mass and permittivity from the study in r²SCAN.", "The remaining notes are on the crystal's structure and ground state.", "r²SCAN puts the magnetic metals Cr, Fe and Co too low in energy beside many of their compounds, so one that has been made can seem unstable, most of all where that element is among its competing phases.", "The gap in r²SCAN is typically 20 to 30% too narrow, by our tests."], "values": {"host_band_gap_eV": 1.33, "stable_charges": [1, 0], "transition_levels": [{"charges": "+1/0", "above_valence_band_eV": 1.3, "below_conduction_band_eV": 0.03, "kind": "shallow donor"}]}, "structure": {"cell": {"a": 5.073, "b": 5.781, "c": 6.3, "alpha": 85.16, "beta": 68.42, "gamma": 70.17}, "sites": [["Fe", "1a", 0, 0, 0], ["Si", "1a", 0.2402, 0.3536, 0.4351], ["Si", "1a", 0.3345, 0.6206, 0.8926], ["Si", "1a", 0.6936, 0.7943, 0.2132], ["Si", "1a", 0.8551, 0.98, 0.7082], ["As", "1a", 0.1617, 0.0223, 0.3142], ["As", "1a", 0.3335, 0.2321, 0.7744], ["As", "1a", 0.6372, 0.4163, 0.1194], ["As", "1a", 0.7621, 0.6573, 0.5694]], "relaxed_in": "r²SCAN", "starting_structure": "a calculated one from the Alexandria database"}, "ground_state": {"method": "r²SCAN", "program": "our DFT code", "energy_above_hull_meV_per_atom": 82, "magnetic_order": "none"}, "notes_on_the_results": {"notes": ["Charges from +1 to −1 were calculated, in a supercell of 54 atoms whose images lie 9.8 Å apart. There, at one mean-value k-point, away from Γ, VASP relaxed 14 defect structures with PBEsol, and then, with r²SCAN, the best at each charge that the defect held. A relaxation stops, often at its first step in the second functional, once it is predicted to gain under 4 meV more in the first or 8 meV in the second, and that gain is counted. One that runs out of steps may have up to 50 meV left. The size correction (after Kumagai and Oba) uses a static permittivity of 18 to 21 by axis. Of three sites it is on the one that is lowest at a charge of +1, by 0.03 and 0.18 eV in PBEsol. Its other charges were started only there, and on another site its levels may differ. Of the four sites that As has, only three were calculated.", "As the Fermi level rises through the gap, the defect's charge goes from +1 to 0. (+1/0) is shallow: no deeper state of its electron was found, and a hydrogen-like model with a calculated band mass of 0.9 free-electron masses binds it by roughly 0.033 eV. No negative state was found to be stable in the gap (though the crossing (+1/−1) lies only 0.34 eV inside the conduction band).", "Counting from the valence-band top, the study from r²SCAN's energies, in HSE06's gap of 1.7 eV, has (+1/0) shallow, about 0.033 eV from the conduction-band bottom by a hydrogen-like model.", "At a charge of +1, it has 3 Si at 2.21 to 2.47 Å and 1 Fe at 2.43 Å, where As had 3 Si at 2.32 to 2.44 Å and 1 Fe at 2.43 Å."]}, "run_times": {"this_property": ["Our DFT code, r²SCAN DFPT permittivity and Born charges with their ground state (9 atoms, 150 k-points, further k-points of its own for the field's response): 2.7 min on 16 vCPUs (Intel Xeon).", "Our DFT code, RPA@r²SCAN dielectric matrix at one q-point with its ground state (9 atoms, 4 k-points, 674 empty bands, 150 eV screening cutoff): 23 s on 16 vCPUs (Intel Xeon).", "Our DFT code, DD-RSH-CAM single point (9 atoms, 120 k-points): 4.2 min on 16 vCPUs (Intel Xeon).", "Our DFT code, DD-RSH-CAM's screened stand-in single point with band energies (9 atoms, 120 k-points, bands at 8 k-points): 5.5 min on 16 vCPUs (Intel Xeon).", "Our DFT code, r²SCAN single point (9 atoms, 75 k-points): 14 s on 4 vCPUs (AMD EPYC).", "Our DFT code, HSE06 single point with band energies (9 atoms, 120 k-points, bands at 8 k-points): 4.3 min on 16 vCPUs (AMD EPYC).", "Our DFT code, r²SCAN single point with band energies (9 atoms, 150 k-points, bands at 4 k-points): 14 s on 4 vCPUs (AMD EPYC).", "Our DFT code, r²SCAN DFPT Γ-point phonons, permittivity and Born charges with their ground state (9 atoms, 150 k-points, further k-points of its own for the field's response): 55 s on 16 vCPUs (AMD EPYC).", "pydefect, finite-size charge corrections, 15 runs: 2 to 3 s each on 4 vCPUs (AMD EPYC), summing to 34 s.", "Its runs, timed or not, include those on the perfect crystal, and the semilocal search for the defect's structures."]}}